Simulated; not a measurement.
{"material": "amorphous SiO₂/largely crystalline HfO₂ with an oxide layer of 75% Lu and 25% Sc", "family": "dipole layers between amorphous silica and largely crystalline hafnia", "design": {"dopant": "Sc", "codopant": "Lu", "share": 75}, "added_cations_1e14_per_cm2": {"Lu": 5.44, "Sc": 1.81}, "method": "Learned potentials made this structure. NEP89 quenched the two films, and PET-MAD relaxed them, and then, with every mass set to 25 u, melted the middle of the stack at 5000 K, held it at 3200 K for 4.5 ps, cooled it to 1400 K in 9 ps and then to 100 K, and relaxed it. r²SCAN at 500 eV (PAW, Γ point, dipole correction) then relaxed it for up to 12 steps, towards 0.12 eV/Å. Atoms tagged 0 stayed where the potentials put them, and those tagged 2 moved as one body. The undoped stacks' and crystalline oxides' values were calculated beforehand in the DFT code, with the same PAW files. A threshold shift is the vacuum step of a blank, which is the same stack with a layer of HfO₂, less this stack's.", "check_against_measurements": "This method missed its check: for six elements, differences between mean shifts were 0.32 V off, where 0.25 was allowed and predicting no change gives 0.44. That supports a large change's direction, and not its size. The other quantities are unchecked. No measured shift was compared for Lu. Measured with Sc alone, in other stacks: −0.05 V for a whole film of its oxide, with fixed charge taken out (Adachi et al., ECS Transactions 11(4), 157, 2007).", "limits": "There is no silicon channel, gate metal or fixed charge, and the layer was put at the interface by hand. The potentials have no explicit long-range electrostatics. PET-MAD's energies favour large dipoles more than r²SCAN's do, so it probably exaggerates differences between layers. The slab's free faces can set its gap. The melt's height is fixed by an assumed volume for each oxide, which the added thickness mostly repeats.", "note": "This is one small glass. Its step scatters from glass to glass by 0.6 to 1.2 V, depending on the layer, so only the mean of many is a prediction. A state's shares are as the DFT code divides it among the atoms, and another division would give other shares.", "zero_of_the_shifts": "The blank only adds HfO₂ to HfO₂, which should shift nothing, yet its vacuum step lies 0.26 ± 0.05 V from that of the stack with no layer, for an unknown cause. So the zero of these shifts is unsure by about that much, and those from the blank were mostly more negative than the measured ones. This layer's mean shift is negative from the blank and positive from the stack with no layer, so the calculation doesn't show which way it moves a threshold.", "threshold_shift_of_all_cells_V": {"mean": -0.256, "standard_error": 0.078, "cells": 124, "mean_from_the_stack_with_no_layer": 0.012}, "left_out_of_the_mean_because": "the gap was under 0.2 eV", "r2SCAN": {"vacuum_step_hafnia_less_silica_eV": -4.374, "slab_gap_eV": 0.033, "highest_filled_state_shares": {"O": 0.95, "Si": 0.05, "Hf": 0.0, "Lu": 0.0, "Sc": 0.0}, "lowest_empty_state_shares": {"O": 0.38, "Si": 0.0, "Hf": 0.5, "Lu": 0.03, "Sc": 0.09}, "threshold_shift_V": 2.679, "largest_force_left_eV_per_angstrom": 0.103, "dopants": {"Lu": {"effective_coordination_number": 5.22, "oxygen_bond_angstrom": 2.202, "share_of_its_oxygens_on_Si": 0.36, "share_of_its_oxygens_on_Hf": 0.75}, "Sc": {"effective_coordination_number": 5.4, "oxygen_bond_angstrom": 2.111, "share_of_its_oxygens_on_Si": 0.25, "share_of_its_oxygens_on_Hf": 0.83}}, "Si_O_Si_bridges": 40, "oxygens_on_one_Si": 16, "O_O_bonds": 0}, "structure_from_the_learned_potentials": {"cell_angstrom": [10.5, 10.5, 29.0], "elements": "O O O O O Si Si O O O O O O O Si O O Si O O O Si Si Si Si O O Si O O O Si O Si O O O O O O O Si O O O Si O Si O O Si Si O O Si O Si O O Si Si O O O Si O Si O O Si O Si O O O O Hf Hf O Hf Hf O O O O O O O O Hf O O Hf Hf O Hf O Hf Hf O O O Hf O Hf Hf O Hf O Hf O O O O Hf O Hf Hf O Hf O Hf O Hf O O O O O O O O O O O O O O O Hf Hf Hf O O Lu Lu Sc O O O O Lu O Lu O O O Lu O O Lu Sc O O", "tags": "00010000110000011110000101110100111110010010011010111110110100111001111021121221221111122221212221111121122211212212122211121112221211222121211211111111111111111111", "positions_angstrom": [[8.595, 2.858, 5.267], [7.49, 2.323, 7.578], [4.572, 2.184, 7.862], [3.645, 4.35, 12.522], [8.938, 7.068, 8.519], [7.246, 3.088, 6.168], [4.482, 1.883, 6.273], [7.182, 4.684, 6.451], [6.398, 2.49, 12.877], [5.05, 10.475, 9.26], [0.291, 10.341, 7.932], [3.583, 8.041, 5.816], [9.866, 8.601, 6.226], [5.073, 6.066, 6.38], [10.054, 2.414, 5.87], [5.574, 5.849, 11.004], [3.42, 6.812, 12.163], [4.705, 1.57, 9.311], [4.406, 0.956, 12.257], [5.875, 2.416, 5.589], [7.478, 7.368, 6.417], [3.532, 6.531, 6.42], [8.811, 2.454, 8.5], [6.724, 5.78, 15.252], [6.568, 6.095, 6.954], [8.968, 4.085, 9.1], [3.011, 9.737, 10.712], [3.053, 0.765, 11.33], [2.935, 6.519, 7.94], [3.231, 5.021, 10.122], [10.207, 0.818, 5.532], [3.209, 9.513, 6.403], [1.751, 1.196, 12.197], [10.088, 8.681, 11.801], [0.602, 9.483, 12.857], [0.091, 9.474, 16.09], [9.0, 1.171, 9.456], [2.65, 5.409, 5.606], [6.499, 6.269, 8.575], [5.816, 2.174, 10.324], [4.184, 0.282, 6.028], [2.167, 3.931, 6.147], [0.76, 5.63, 9.347], [8.343, 9.506, 8.044], [10.048, 2.59, 7.48], [5.993, 7.015, 9.911], [2.042, 4.267, 17.151], [9.527, 10.202, 8.942], [9.85, 6.321, 16.193], [0.786, 3.398, 5.443], [4.055, 5.478, 11.432], [0.916, 0.485, 13.408], [9.99, 9.393, 10.316], [4.637, 7.883, 9.646], [9.8, 5.481, 8.486], [2.064, 4.099, 7.781], [3.932, 9.304, 9.406], [3.245, 1.74, 10.05], [1.741, 9.798, 5.808], [5.968, 1.424, 11.785], [8.673, 8.107, 7.25], [3.147, 9.31, 8.005], [10.042, 5.41, 6.923], [5.964, 8.598, 12.918], [7.105, 9.028, 11.894], [3.262, 2.797, 5.742], [2.335, 5.307, 8.852], [7.04, 8.062, 10.567], [6.909, 0.119, 11.597], [1.748, 3.615, 15.647], [8.608, 8.821, 12.488], [0.245, 10.005, 6.342], [3.822, 2.684, 23.666], [4.896, 9.781, 20.023], [7.215, 7.318, 15.322], [1.381, 2.684, 23.726], [8.775, 0.791, 19.654], [2.53, 4.433, 23.301], [9.03, 7.933, 21.712], [1.985, 8.857, 15.498], [10.442, 6.182, 22.202], [9.071, 9.688, 23.662], [5.306, 2.061, 15.613], [4.905, 5.984, 20.01], [2.019, 0.269, 14.642], [10.095, 0.902, 18.036], [2.995, 2.826, 15.059], [9.07, 2.687, 23.665], [6.629, 2.685, 23.719], [2.529, 0.933, 23.3], [6.31, 0.935, 21.901], [7.686, 6.274, 19.991], [7.776, 4.434, 23.293], [3.509, 4.398, 19.76], [1.381, 9.681, 23.725], [10.444, 2.685, 22.196], [9.033, 0.941, 21.708], [0.865, 9.721, 18.286], [3.66, 0.918, 19.481], [2.314, 7.266, 14.478], [7.961, 10.01, 16.419], [10.097, 8.08, 18.122], [2.53, 7.932, 23.302], [2.188, 0.972, 17.639], [9.517, 4.356, 15.753], [5.192, 6.185, 22.192], [6.306, 4.435, 21.902], [7.777, 7.934, 23.294], [6.224, 5.144, 16.685], [0.751, 2.644, 18.226], [3.782, 0.935, 21.714], [10.009, 4.353, 17.929], [6.63, 6.186, 23.718], [3.823, 9.687, 23.672], [8.806, 7.9, 19.674], [3.781, 7.939, 21.715], [3.621, 7.94, 19.481], [7.779, 0.935, 23.292], [1.058, 0.934, 21.91], [10.445, 9.682, 22.195], [10.236, 6.17, 19.97], [8.828, 4.584, 19.66], [9.909, 2.685, 19.955], [5.192, 2.685, 22.193], [7.242, 1.272, 18.588], [0.487, 2.633, 16.12], [7.696, 9.574, 19.804], [1.056, 4.436, 21.915], [1.383, 6.182, 23.733], [3.826, 6.185, 23.669], [7.611, 7.735, 17.926], [6.631, 9.686, 23.72], [2.421, 9.675, 19.582], [10.246, 9.723, 20.049], [9.027, 4.441, 21.71], [3.779, 4.439, 21.712], [9.071, 6.184, 23.674], [0.89, 4.591, 14.636], [1.058, 7.929, 21.913], [3.708, 0.954, 15.971], [5.192, 9.686, 22.196], [8.767, 8.154, 16.326], [5.01, 7.855, 18.146], [6.308, 7.936, 21.903], [4.951, 3.479, 13.928], [6.574, 2.76, 17.252], [6.31, 6.176, 18.483], [3.94, 9.451, 15.524], [0.156, 7.179, 11.955], [2.216, 2.807, 19.581], [7.934, 4.843, 14.703], [6.322, 9.702, 18.138], [8.417, 2.67, 16.249], [0.827, 6.241, 17.95], [2.096, 8.191, 17.452], [2.498, 6.143, 19.319], [10.086, 1.144, 14.003], [4.539, 7.61, 13.872], [4.745, 2.736, 19.941], [4.717, 0.732, 17.773], [1.543, 6.058, 12.93], [9.389, 0.909, 15.846], [5.402, 5.658, 14.3], [7.159, 4.138, 18.795]]}, "structure_after_r2SCAN": {"cell_angstrom": [10.5, 10.5, 29.0], "elements": "O O O O O Si Si O O O O O O O Si O O Si O O O Si Si Si Si O O Si O O O Si O Si O O O O O O O Si O O O Si O Si O O Si Si O O Si O Si O O Si Si O O O Si O Si O O Si O Si O O O O Hf Hf O Hf Hf O O O O O O O O Hf O O Hf Hf O Hf O Hf Hf O O O Hf O Hf Hf O Hf O Hf O O O O Hf O Hf Hf O Hf O Hf O Hf O O O O O O O O O O O O O O O Hf Hf Hf O O Lu Lu Sc O O O O Lu O Lu O O O Lu O O Lu Sc O O", "tags": "00010000110000011110000101110100111110010010011010111110110100111001111021121221221111122221212221111121122211212212122211121112221211222121211211111111111111111111", "positions_angstrom": [[8.595, 2.858, 5.267], [7.49, 2.323, 7.578], [4.572, 2.184, 7.862], [3.424, 4.334, 12.299], [8.938, 7.068, 8.519], [7.246, 3.088, 6.168], [4.482, 1.883, 6.273], [7.182, 4.684, 6.451], [6.379, 2.506, 12.844], [5.064, 10.475, 9.269], [0.291, 10.341, 7.932], [3.583, 8.041, 5.816], [9.866, 8.601, 6.226], [5.073, 6.066, 6.38], [10.054, 2.414, 5.87], [5.586, 5.875, 11.045], [3.266, 6.774, 11.855], [4.695, 1.563, 9.287], [4.314, 1.1, 12.261], [5.875, 2.416, 5.589], [7.478, 7.368, 6.417], [3.532, 6.531, 6.42], [8.811, 2.454, 8.5], [6.563, 5.655, 14.786], [6.568, 6.095, 6.954], [8.992, 4.086, 9.121], [3.054, 9.717, 10.724], [3.01, 0.764, 11.262], [2.935, 6.519, 7.94], [3.462, 4.901, 9.888], [10.207, 0.818, 5.532], [3.209, 9.513, 6.403], [1.623, 1.129, 12.023], [9.917, 8.624, 11.773], [0.527, 9.359, 12.838], [-0.242, 9.371, 15.668], [9.004, 1.171, 9.46], [2.65, 5.409, 5.606], [6.499, 6.269, 8.575], [5.78, 2.201, 10.306], [4.184, 0.282, 6.028], [2.167, 3.931, 6.147], [0.829, 5.592, 9.54], [8.343, 9.506, 8.044], [10.048, 2.59, 7.48], [6.011, 7.009, 9.905], [1.767, 4.196, 16.797], [9.527, 10.202, 8.942], [9.578, 6.218, 15.776], [0.786, 3.398, 5.443], [4.034, 5.449, 11.27], [0.713, 0.466, 13.183], [9.925, 9.406, 10.346], [4.669, 7.885, 9.629], [9.826, 5.493, 8.514], [2.064, 4.099, 7.781], [3.954, 9.294, 9.387], [3.216, 1.717, 9.987], [1.741, 9.798, 5.808], [5.946, 1.451, 11.748], [8.673, 8.107, 7.25], [3.147, 9.31, 8.005], [10.258, 5.434, 7.02], [5.755, 8.634, 12.776], [6.995, 9.036, 11.866], [3.262, 2.797, 5.742], [2.335, 5.307, 8.852], [7.064, 8.057, 10.561], [6.842, 0.13, 11.576], [1.494, 3.522, 15.296], [8.483, 8.852, 12.553], [0.245, 10.005, 6.342], [3.451, 2.552, 23.234], [4.561, 9.613, 19.629], [6.95, 7.214, 14.883], [1.01, 2.552, 23.295], [8.451, 0.663, 19.21], [2.159, 4.301, 22.869], [8.659, 7.801, 21.28], [1.626, 8.705, 14.972], [10.071, 6.05, 21.77], [8.7, 9.556, 23.231], [5.021, 1.913, 15.342], [4.575, 5.895, 19.604], [1.69, 0.297, 14.497], [9.769, 0.786, 17.6], [2.755, 2.727, 14.766], [8.699, 2.555, 23.233], [6.258, 2.553, 23.288], [2.158, 0.801, 22.868], [5.939, 0.803, 21.47], [7.359, 6.158, 19.546], [7.405, 4.302, 22.862], [3.184, 4.268, 19.285], [1.01, 9.549, 23.293], [10.072, 2.553, 21.764], [8.662, 0.809, 21.277], [0.562, 9.602, 17.834], [3.317, 0.752, 19.073], [2.059, 7.048, 14.117], [7.649, 9.891, 16.021], [9.784, 7.977, 17.696], [2.158, 7.8, 22.87], [1.873, 0.894, 17.342], [9.27, 4.269, 15.27], [4.82, 6.053, 21.76], [5.935, 4.303, 21.471], [7.406, 7.802, 22.862], [6.244, 4.984, 16.257], [0.418, 2.534, 17.834], [3.411, 0.803, 21.283], [9.681, 4.25, 17.52], [6.259, 6.054, 23.286], [3.452, 9.555, 23.24], [8.483, 7.782, 19.226], [3.41, 7.807, 21.284], [3.322, 7.792, 19.047], [7.408, 0.803, 22.86], [0.687, 0.802, 21.479], [10.074, 9.55, 21.764], [9.902, 6.061, 19.558], [8.498, 4.46, 19.23], [9.553, 2.553, 19.546], [4.821, 2.553, 21.762], [6.921, 1.141, 18.15], [0.235, 2.542, 15.747], [7.372, 9.447, 19.378], [0.685, 4.304, 21.483], [1.012, 6.05, 23.301], [3.454, 6.053, 23.237], [7.313, 7.607, 17.482], [6.259, 9.554, 23.288], [2.085, 9.497, 19.165], [9.918, 9.608, 19.619], [8.656, 4.309, 21.278], [3.408, 4.307, 21.28], [8.7, 6.052, 23.242], [0.665, 4.468, 14.242], [0.687, 7.797, 21.482], [3.419, 0.794, 15.612], [4.82, 9.554, 21.765], [8.49, 8.05, 15.883], [4.708, 7.702, 17.696], [5.936, 7.804, 21.472], [4.669, 3.32, 13.648], [6.359, 2.688, 16.832], [6.007, 6.044, 18.05], [3.596, 9.294, 15.028], [-0.126, 7.105, 11.879], [1.84, 2.747, 19.215], [7.786, 4.808, 14.145], [6.036, 9.556, 17.687], [8.173, 2.589, 15.818], [0.516, 6.141, 17.536], [1.76, 8.088, 16.965], [2.174, 6.045, 18.912], [9.822, 1.11, 13.604], [4.32, 7.532, 13.625], [4.383, 2.568, 19.535], [4.35, 0.435, 17.391], [1.377, 5.851, 12.449], [9.071, 0.791, 15.422], [5.148, 5.513, 14.008], [6.79, 3.981, 18.491]]}, "run_times": ["melt and quench of 2 cells with the learned potential PET-MAD, 64 runs (164 atoms): 2,024 to 5,140 s each on 4 vCPUs (AMD EPYC, Intel Xeon).", "r²SCAN relaxation, 128 runs (164 atoms): 130 to 1,020 s each on 16 vCPUs (AMD EPYC, Intel Xeon).", "HSE06 single point, 4 runs (164 atoms): 425 to 596 s each on 16 vCPUs (AMD EPYC)."]}